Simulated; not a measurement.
{"material": "amorphous SiO₂/largely crystalline HfO₂ with an oxide layer of 75% Y and 25% La", "family": "dipole layers between amorphous silica and largely crystalline hafnia", "design": {"dopant": "Y", "codopant": "La", "share": 25}, "added_cations_1e14_per_cm2": {"La": 1.81, "Y": 5.44}, "method": "Learned potentials made this structure. NEP89 quenched the two films, and PET-MAD relaxed them, and then, with every mass set to 25 u, melted the middle of the stack at 5000 K, held it at 3200 K for 4.5 ps, cooled it to 1400 K in 9 ps and then to 100 K, and relaxed it. r²SCAN at 500 eV (PAW, Γ point, dipole correction) then relaxed it for up to 12 steps, towards 0.12 eV/Å. Atoms tagged 0 stayed where the potentials put them, and those tagged 2 moved as one body. The undoped stacks' and crystalline oxides' values were calculated beforehand in the DFT code, with the same PAW files. A threshold shift is the vacuum step of a blank, which is the same stack with a layer of HfO₂, less this stack's.", "check_against_measurements": "This method missed its check: for six elements, differences between mean shifts were 0.32 V off, where 0.25 was allowed and predicting no change gives 0.44. That supports a large change's direction, and not its size. The other quantities are unchecked. Measured with Y alone, in other stacks: −0.14 V for 0.1 nm of its oxide, and −0.22 V for 0.7 nm (Zheng et al., IEEE Transactions on Electron Devices, 2022).", "limits": "There is no silicon channel, gate metal or fixed charge, and the layer was put at the interface by hand. The potentials have no explicit long-range electrostatics. PET-MAD's energies favour large dipoles more than r²SCAN's do, so it probably exaggerates differences between layers. The slab's free faces can set its gap. The melt's height is fixed by an assumed volume for each oxide, which the added thickness mostly repeats.", "note": "This is one small glass. Its step scatters from glass to glass by 0.6 to 1.2 V, depending on the layer, so only the mean of many is a prediction. A state's shares are as the DFT code divides it among the atoms, and another division would give other shares.", "zero_of_the_shifts": "The blank only adds HfO₂ to HfO₂, which should shift nothing, yet its vacuum step lies 0.26 ± 0.05 V from that of the stack with no layer, for an unknown cause. So the zero of these shifts is unsure by about that much, and those from the blank were mostly more negative than the measured ones.", "threshold_shift_of_all_cells_V": {"mean": -0.357, "standard_error": 0.072, "cells": 128, "mean_from_the_stack_with_no_layer": -0.092}, "r2SCAN": {"vacuum_step_hafnia_less_silica_eV": -2.432, "slab_gap_eV": 3.307, "highest_filled_state_shares": {"O": 0.95, "Si": 0.02, "Hf": 0.02, "Y": 0.01, "La": 0.0}, "lowest_empty_state_shares": {"O": 0.4, "Si": 0.0, "Hf": 0.57, "Y": 0.03, "La": 0.0}, "threshold_shift_V": 0.607, "largest_force_left_eV_per_angstrom": 0.066, "dopants": {"La": {"effective_coordination_number": 6.16, "oxygen_bond_angstrom": 2.516, "share_of_its_oxygens_on_Si": 0.43, "share_of_its_oxygens_on_Hf": 0.71}, "Y": {"effective_coordination_number": 5.37, "oxygen_bond_angstrom": 2.283, "share_of_its_oxygens_on_Si": 0.43, "share_of_its_oxygens_on_Hf": 0.57}}, "Si_O_Si_bridges": 41, "oxygens_on_one_Si": 14, "O_O_bonds": 0}, "structure_from_the_learned_potentials": {"cell_angstrom": [10.5, 10.5, 29.0], "elements": "O Si O O O O O O Si Si O O O Si O O O Si O O Si O O O Si Si O Si Si Si Si O O O O O O Si Si O Si O Si O O O O O Si Si O O O Si O O O Si O O Si O Si O O Si Si O O O O O Hf O O O Hf O O O O O O O O O Hf O Hf O O O O O O O Hf O O O O O Hf O Hf O O O Hf O Hf Hf Hf O O O Hf O Hf Hf O O O Hf Hf O Hf O Hf O O Hf O O O Hf O Hf Hf Hf O Hf O O O Y O O Y La O O O O Y O Y O La Y O O O Y", "tags": "11000011000111110101000110110001100010001001010111000100100101010110100021211122221122221212212211122111121222221212111121122122212211111212211111111111111111111111", "positions_angstrom": [[9.628, 1.081, 12.053], [0.848, 1.078, 9.188], [7.84, 9.416, 5.549], [8.157, 5.403, 7.338], [1.144, 0.239, 5.796], [3.814, 4.537, 5.536], [6.638, 9.273, 10.562], [6.748, 0.957, 9.572], [5.002, 1.686, 6.071], [2.759, 5.348, 6.499], [5.724, 2.92, 5.325], [4.158, 3.412, 12.602], [4.334, 10.071, 9.494], [3.2, 10.196, 10.658], [7.567, 6.998, 10.383], [7.386, 4.767, 11.494], [7.448, 3.324, 8.847], [8.994, 4.941, 11.255], [1.737, 1.59, 7.918], [3.176, 8.839, 11.546], [8.158, 5.497, 5.71], [0.932, 2.723, 5.598], [3.029, 6.828, 5.917], [9.352, 4.926, 9.68], [8.81, 7.749, 11.107], [9.995, 9.21, 8.601], [9.75, 8.522, 10.039], [0.079, 2.365, 11.804], [6.322, 9.556, 6.115], [4.019, 7.942, 6.533], [8.679, 4.283, 8.388], [5.344, 5.703, 9.88], [8.654, 8.644, 12.432], [1.177, 5.092, 6.398], [6.14, 9.698, 7.733], [0.122, 8.522, 5.553], [3.942, 8.468, 14.044], [4.744, 5.787, 8.395], [5.435, 4.437, 5.78], [9.903, 0.354, 8.651], [6.42, 6.048, 11.053], [5.652, 0.36, 5.454], [0.051, 3.935, 6.175], [3.576, 1.057, 11.473], [9.838, 3.474, 7.57], [5.061, 2.85, 10.071], [8.956, 8.503, 7.589], [1.728, 10.482, 10.011], [2.636, 8.328, 13.036], [6.158, 2.351, 8.984], [4.578, 7.365, 7.969], [5.369, 8.294, 5.701], [9.338, 4.465, 5.222], [7.126, 10.5, 15.391], [8.583, 6.984, 5.31], [2.973, 9.179, 6.442], [0.577, 2.29, 10.245], [1.333, 9.26, 6.399], [5.412, 1.902, 7.616], [5.747, 6.616, 12.389], [9.041, 8.372, 5.967], [6.491, 8.974, 15.214], [1.845, 1.586, 6.298], [3.828, 9.701, 20.268], [5.596, 4.886, 7.342], [4.651, 2.279, 11.566], [5.955, 9.996, 9.324], [3.397, 1.702, 5.888], [1.293, 9.249, 13.253], [3.217, 5.222, 8.081], [0.969, 8.95, 7.956], [6.674, 5.241, 5.081], [6.361, 7.823, 23.493], [9.833, 1.408, 19.283], [10.317, 6.084, 23.866], [9.264, 4.02, 17.47], [5.999, 7.28, 14.259], [6.965, 1.941, 19.362], [2.259, 9.58, 23.913], [5.064, 9.572, 23.862], [2.578, 4.325, 22.089], [10.358, 4.336, 21.903], [1.166, 9.495, 20.032], [7.766, 3.528, 14.589], [2.26, 6.075, 23.907], [7.834, 0.826, 22.102], [6.36, 0.824, 23.489], [7.506, 9.577, 23.919], [2.831, 4.247, 19.729], [10.364, 0.827, 21.906], [3.448, 6.122, 20.289], [10.31, 2.588, 23.857], [2.583, 0.825, 22.098], [0.001, 9.015, 15.412], [5.114, 7.817, 21.904], [7.836, 7.83, 22.108], [3.168, 2.081, 16.647], [1.094, 2.35, 13.081], [4.446, 1.016, 17.839], [5.107, 4.322, 21.896], [2.254, 2.58, 23.908], [2.503, 0.452, 15.729], [1.191, 0.944, 20.07], [1.708, 1.093, 18.174], [0.182, 2.641, 17.599], [10.366, 7.841, 21.913], [4.95, 6.44, 15.68], [7.83, 4.331, 22.096], [3.698, 6.074, 22.379], [7.501, 2.577, 23.908], [8.948, 6.08, 22.392], [1.11, 4.329, 23.486], [5.13, 5.745, 17.575], [5.113, 0.819, 21.901], [6.164, 5.723, 19.37], [5.063, 6.068, 23.858], [2.873, 8.034, 19.376], [1.998, 6.802, 13.263], [10.134, 7.925, 19.738], [8.534, 4.9, 15.609], [5.059, 2.575, 23.855], [7.683, 0.135, 16.907], [4.667, 7.625, 18.324], [1.116, 7.83, 23.496], [1.11, 0.829, 23.491], [1.204, 6.892, 19.242], [3.699, 9.576, 22.385], [7.506, 6.073, 23.917], [8.943, 2.58, 22.383], [2.361, 8.767, 17.554], [10.316, 9.588, 23.877], [3.694, 2.576, 22.378], [3.788, 4.297, 18.009], [8.178, 0.294, 14.199], [9.726, 9.133, 18.129], [0.733, 9.87, 16.991], [3.635, 2.444, 20.276], [6.356, 4.324, 23.484], [8.19, 0.206, 18.798], [8.952, 9.58, 22.397], [2.584, 7.828, 22.101], [5.164, 0.871, 19.651], [6.013, 1.658, 12.273], [1.139, 3.344, 19.376], [3.963, 3.263, 15.296], [7.635, 0.183, 11.927], [9.814, 3.792, 11.991], [7.816, 6.543, 14.672], [0.056, 0.413, 14.09], [2.125, 4.311, 14.098], [8.739, 6.417, 20.119], [10.386, 5.388, 14.851], [5.757, 0.885, 15.265], [9.588, 6.398, 11.78], [6.535, 7.723, 20.062], [1.554, 3.302, 16.348], [10.316, 7.396, 13.894], [10.311, 1.108, 16.328], [4.235, 9.397, 16.233], [5.798, 2.788, 14.191], [6.892, 4.913, 17.066], [6.394, 9.811, 19.304], [8.7, 9.396, 20.366], [7.704, 4.295, 19.036]]}, "structure_after_r2SCAN": {"cell_angstrom": [10.5, 10.5, 29.0], "elements": "O Si O O O O O O Si Si O O O Si O O O Si O O Si O O O Si Si O Si Si Si Si O O O O O O Si Si O Si O Si O O O O O Si Si O O O Si O O O Si O O Si O Si O O Si Si O O O O O Hf O O O Hf O O O O O O O O O Hf O Hf O O O O O O O Hf O O O O O Hf O Hf O O O Hf O Hf Hf Hf O O O Hf O Hf Hf O O O Hf Hf O Hf O Hf O O Hf O O O Hf O Hf Hf Hf O Hf O O O Y O O Y La O O O O Y O Y O La Y O O O Y", "tags": "11000011000111110101000110110001100010001001010111000100100101010110100021211122221122221212212211122111121222221212111121122122212211111212211111111111111111111111", "positions_angstrom": [[9.516, 1.202, 11.914], [0.81, 1.116, 9.162], [7.84, 9.416, 5.549], [8.157, 5.403, 7.338], [1.144, 0.239, 5.796], [3.814, 4.537, 5.536], [6.48, 9.31, 10.587], [6.697, 0.974, 9.577], [5.002, 1.686, 6.071], [2.759, 5.348, 6.499], [5.724, 2.92, 5.325], [4.016, 3.52, 12.438], [4.25, 10.134, 9.393], [3.145, 10.242, 10.583], [7.498, 7.072, 10.373], [7.372, 4.823, 11.474], [7.448, 3.324, 8.847], [8.974, 5.026, 11.23], [1.737, 1.59, 7.918], [3.115, 8.864, 11.434], [8.158, 5.497, 5.71], [0.932, 2.723, 5.598], [3.029, 6.828, 5.917], [9.33, 4.985, 9.661], [8.734, 7.831, 11.09], [9.995, 9.21, 8.601], [9.722, 8.552, 10.039], [0.021, 2.444, 11.7], [6.322, 9.556, 6.115], [4.019, 7.942, 6.533], [8.679, 4.283, 8.388], [5.324, 5.697, 9.881], [8.574, 8.755, 12.394], [1.177, 5.092, 6.398], [6.14, 9.698, 7.733], [0.122, 8.522, 5.553], [3.852, 8.608, 13.914], [4.744, 5.787, 8.395], [5.435, 4.437, 5.78], [9.903, 0.354, 8.651], [6.382, 6.084, 11.042], [5.652, 0.36, 5.454], [0.051, 3.935, 6.175], [3.531, 1.091, 11.406], [9.838, 3.474, 7.57], [4.994, 2.903, 9.979], [8.956, 8.503, 7.589], [1.652, 10.523, 10.011], [2.549, 8.408, 12.92], [6.141, 2.374, 8.967], [4.578, 7.365, 7.969], [5.369, 8.294, 5.701], [9.338, 4.465, 5.222], [6.983, 10.741, 15.238], [8.583, 6.984, 5.31], [2.973, 9.179, 6.442], [0.535, 2.38, 10.154], [1.333, 9.26, 6.399], [5.412, 1.902, 7.616], [5.683, 6.626, 12.372], [9.041, 8.372, 5.967], [6.376, 9.21, 15.073], [1.845, 1.586, 6.298], [3.584, 9.963, 20.082], [5.596, 4.886, 7.342], [4.552, 2.356, 11.465], [5.874, 10.024, 9.301], [3.397, 1.702, 5.888], [1.211, 9.324, 13.139], [3.217, 5.222, 8.081], [0.969, 8.95, 7.956], [6.674, 5.241, 5.081], [6.089, 8.081, 23.295], [9.638, 1.634, 19.082], [10.045, 6.342, 23.668], [9.093, 4.228, 17.325], [5.911, 7.487, 14.163], [6.772, 2.186, 19.24], [1.987, 9.838, 23.715], [4.792, 9.83, 23.664], [2.306, 4.583, 21.891], [10.086, 4.594, 21.705], [0.937, 9.739, 19.851], [7.618, 3.739, 14.467], [1.988, 6.333, 23.709], [7.562, 1.084, 21.904], [6.088, 1.082, 23.291], [7.234, 9.835, 23.721], [2.589, 4.495, 19.527], [10.092, 1.085, 21.708], [3.206, 6.365, 20.101], [10.038, 2.846, 23.659], [2.312, 1.083, 21.9], [-0.129, 9.169, 15.297], [4.842, 8.075, 21.706], [7.564, 8.088, 21.91], [2.997, 2.275, 16.451], [1.04, 2.367, 12.964], [4.258, 1.253, 17.669], [4.835, 4.58, 21.698], [1.982, 2.838, 23.71], [2.343, 0.638, 15.556], [0.99, 1.194, 19.888], [1.524, 1.309, 18.003], [-0.001, 2.84, 17.395], [10.094, 8.099, 21.715], [4.855, 6.736, 15.617], [7.558, 4.589, 21.898], [3.426, 6.332, 22.182], [7.229, 2.835, 23.71], [8.676, 6.338, 22.194], [0.838, 4.587, 23.288], [4.959, 5.957, 17.464], [4.841, 1.077, 21.703], [5.972, 5.955, 19.245], [4.791, 6.326, 23.66], [2.656, 8.279, 19.192], [1.922, 6.888, 13.173], [9.914, 8.164, 19.553], [8.391, 5.097, 15.491], [4.787, 2.833, 23.657], [7.534, 0.432, 16.747], [4.491, 7.866, 18.214], [0.844, 8.088, 23.298], [0.838, 1.087, 23.293], [0.974, 7.138, 19.038], [3.427, 9.834, 22.187], [7.234, 6.331, 23.719], [8.672, 2.838, 22.185], [2.198, 8.988, 17.385], [10.044, 9.846, 23.679], [3.422, 2.834, 22.18], [3.592, 4.521, 17.847], [8.056, 0.508, 14.069], [9.512, 9.364, 17.958], [0.553, 10.081, 16.851], [3.382, 2.688, 20.089], [6.084, 4.582, 23.286], [7.981, 0.462, 18.639], [8.68, 9.838, 22.199], [2.312, 8.086, 21.903], [4.959, 1.132, 19.473], [5.923, 1.799, 12.197], [0.916, 3.559, 19.192], [3.82, 3.481, 15.142], [7.516, 0.299, 11.847], [9.846, 3.908, 11.961], [7.713, 6.773, 14.614], [-0.044, 0.52, 13.935], [1.966, 4.45, 13.894], [8.527, 6.646, 19.946], [10.242, 5.533, 14.733], [5.603, 1.108, 15.119], [9.521, 6.492, 11.76], [6.279, 7.99, 19.86], [1.397, 3.502, 16.189], [10.223, 7.532, 13.82], [10.17, 1.301, 16.125], [4.096, 9.593, 16.074], [5.66, 3.006, 14.045], [6.726, 5.151, 16.952], [6.162, 10.077, 19.098], [8.453, 9.631, 20.179], [7.565, 4.574, 18.905]]}, "run_times": ["melt and quench of 2 cells with the learned potential PET-MAD, 64 runs (164 atoms): 2,254 to 5,238 s each on 4 vCPUs (AMD EPYC, Intel Xeon).", "r²SCAN relaxation, 128 runs (164 atoms): 128 to 759 s each on 16 vCPUs (AMD EPYC, Intel Xeon).", "HSE06 single point, 4 runs (164 atoms): 476 to 512 s each on 16 vCPUs (AMD EPYC)."]}